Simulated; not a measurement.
{"material": "P2₁3 CoSi(110) on I4/m Nb₅Se₄(100)", "family": "joints between two conductors", "design": {"substrate": "Nb5Se4", "film": "CoSi", "fit": 1}, "method": "One abrupt interface between two stoichiometric slabs in vacuum, at 0 K, with the film strained to the substrate. Indices are on the axes of each space group's standard setting. Each crystal was relaxed beforehand in r²SCAN+rVV10 in VASP. The learned potential PET-MAD ranked its faces and endings, and with D3 chose the arrangement, and but for magnetic metals and some other magnets set the film's thinning and inner displacements and each slab's far face, which DFT holds as they are. r²SCAN+rVV10 in our DFT code (PAW, 480 eV, dipole correction) relaxed up to 6 Å on each side of the interface, and the same atoms of each slab alone, for up to three pairs of endings. The values are those of the pair with the highest work of separation less the cost of its two cuts, which is the potential's less what the bare slabs gain in DFT.", "check_against_measurements": {"summary": "The works were compared with published values for 30 pairs. The 6 pairs of solid elements, whose values rest on estimated surface energies, were 0.27 J/m² off (root mean square), but the 24 of a metal on a carbide, nitride or boride, mostly measured as liquid drops and then raised by 28% (the median by which the solid metals' calculated surface energies exceed their liquids' measured surface tensions), were 1.3 J/m² too high on average, and their differences hardly beat predicting none (1.15 against 1.26 J/m²). The work functions of 41 faces, nearly all of elements, were 0.31 eV off, and 0.11 eV too low on average. Works between other compounds, and the distance, are unchecked. About a fifth of the library was added after this comparison: most of its magnets, ordered alloys and semimetals, every crystal of over 24 atoms, and those with Pr, Nd or a noble gas.", "properties": {"work of separation": {"bar": "missed, with an error in a change of 1.18 J/m², against a bar of 0.45 and 1.44 for predicting no change", "least_change_taken_as_resolved": "1.45 J/m²"}, "contact potential": {"bar": "missed, with an error in a change of 0.41 eV, against a bar of 0.30 and 0.82 for predicting no change", "least_change_taken_as_resolved": "0.45 eV"}}}, "warnings": ["Nothing tests how far the two crystals would react in time, or whether this interface could be grown. Other faces, endings or oxygen contents can give very different values."], "caution": "Some of these results are doubtful; see the notes after them.", "substrate": {"formula": "Nb5Se4", "space_group": "I4/m", "lattice_lengths_A": [9.904, 9.904, 3.444], "face": "(100)", "cells_in_the_ending": 1, "outer_planes_before_relaxing": "Se, Nb at 0.9 Å, Nb at 1.5 Å, Se at 2.2 Å", "on_the_relaxed_bare_face": "each element's outermost atom lies at a depth of 0.0 Å for Se and 1.4 Å for Nb", "bare_work_function_eV": 4.06}, "film": {"formula": "CoSi", "space_group": "P2_13", "lattice_lengths_A": [4.376, 4.376, 4.376], "face": "(110)", "cells_in_the_ending": 1, "outer_planes_before_relaxing": "Si, CoSi at 0.6 Å, Co₂ at 1.4 Å, CoSi at 2.1 Å", "on_the_relaxed_bare_face": "each element's outermost atom lies at a depth of 0.0 Å for Si and 0.6 Å for Co", "note": "The lattice lengths are the unstrained crystal's, and the bare levels the strained film's.", "bare_work_function_eV": 5.02}, "fit": "4 cells of CoSi(110) on 3 of Nb₅Se₄(100), with [1-1-2] along [001], in 102.3 Å² and 209 atoms; the film is strained by −2.0% and −3.6% in the plane and +2.4% along its normal", "values": {"work_of_separation_J_per_m2": 0.87, "shortest_distance_across_A": 2.27, "contact_potential_eV": 0.96}, "standard_errors": {}, "definitions": {"work_of_separation_J_per_m2": "The energy to part the interface into two relaxed slabs, with the film still strained.", "shortest_distance_across_A": "The shortest distance between an atom of the substrate and one of the film.", "contact_potential_eV": "The film's work function less the substrate's, on the bare faces that join."}, "search": ["the learned potential PET-MAD, with D3's dispersion, relaxed 32 placings, and has a work of separation of 1.25 J/m² for this one", "Nb₅Se₄ ends, before relaxing and in one cell of its face, in Se, Nb at 0.9 Å, Nb at 1.5 Å, Se at 2.2 Å", "CoSi ends, before relaxing and in one cell of its face, in Si, CoSi at 0.6 Å, Co₂ at 1.4 Å, CoSi at 2.1 Å", "CoSi is chiral, and the search may have laid it in either hand"], "other_endings": [], "bonding": "shortest distance across 2.27 Å (Co–Se, the film's atom first); contacts within 1.17 times their covalent radii and 0.7 Å of both atoms' shortest: Co–Se 4.9 per nm² at 2.27–2.84 Å, Si–Nb 9.8 per nm² at 2.50–3.01 Å, Co–Nb 6.8 per nm² at 2.61–3.21 Å", "structure": {"cell_A": [[-10.333, 0.0, 0.0], [-3.444, -9.904, 0.0], [0.0, 0.0, 43.2]], "symbols": "Se Nb Nb Se Nb Se Nb Nb Se Se Nb Nb Se Nb Se Nb Nb Se Se Nb Nb Se Nb Se Nb Nb Se Se Nb Nb Se Nb Se Nb Nb Se Se Nb Nb Se Nb Se Nb Nb Se Se Nb Nb Se Nb Se Nb Nb Se Se Nb Nb Se Nb Se Nb Nb Se Se Nb Nb Se Nb Se Nb Nb Se Se Nb Nb Se Nb Se Nb Nb Se Si Co Si Co Co Co Si Si Si Co Si Co Co Co Si Si Si Co Si Co Co Co Si Si Si Co Si Co Co Co Si Si Si Co Si Co Co Co Si Si Si Co Si Co Co Co Si Si Si Co Si Co Co Co Si Si Si Co Si Co Co Co Si Si Si Co Si Co Co Co Si Si Si Co Si Co Co Co Si Si Si Co Si Co Co Co Si Si Si Co Si Co Co Co Si Si Si Co Si Co Co Co Si Si Si Co Si Co Co Co Si Si Si Co Si Co Co Co Si Si Si Co Si Co Co Co Si Si", "substrate_atoms": 81, "positions_from_the_learned_potential_A": [[-6.88, -9.21, 7.31], [-8.61, -0.87, 8.7], [-8.61, -8.3, 9.19], [-10.33, -2.6, 9.93], [-6.88, -0.01, 10.73], [-6.89, -7.18, 10.98], [-8.61, -1.93, 11.89], [-8.61, -8.57, 12.49], [-8.61, -4.4, 12.71], [-10.33, -0.52, 13.43], [-10.33, -6.22, 13.53], [-10.33, -3.02, 14.24], [-8.61, -7.74, 14.92], [-8.61, -4.95, 15.5], [-8.61, -2.16, 16.07], [-10.33, -6.89, 16.75], [-10.33, -3.69, 17.44], [-6.91, -9.39, 17.57], [-8.61, -5.5, 18.26], [-8.57, -1.26, 18.54], [-8.63, -8.01, 19.11], [-10.31, -2.81, 19.91], [-10.38, -9.8, 20.35], [-6.86, -7.0, 20.86], [-8.55, -2.12, 21.72], [-8.67, -8.32, 22.26], [-10.06, -0.35, 22.87], [-3.44, -9.21, 7.31], [-5.16, -0.87, 8.7], [-5.16, -8.3, 9.19], [-6.89, -2.6, 9.93], [-3.44, -0.01, 10.73], [-3.44, -7.18, 10.98], [-5.16, -1.93, 11.89], [-5.16, -8.57, 12.49], [-5.17, -4.4, 12.71], [-6.89, -0.52, 13.43], [-6.89, -6.22, 13.53], [-6.89, -3.02, 14.24], [-5.17, -7.74, 14.92], [-5.17, -4.95, 15.5], [-5.17, -2.16, 16.07], [-6.89, -6.89, 16.75], [-6.88, -3.69, 17.44], [-3.44, -9.41, 17.54], [-5.16, -5.51, 18.25], [-5.17, -1.27, 18.55], [-5.19, -8.05, 19.04], [-6.79, -2.82, 19.92], [-6.91, -9.87, 20.41], [-3.52, -6.99, 20.83], [-5.08, -2.4, 22.1], [-5.16, -8.63, 22.16], [-6.73, -0.6, 22.84], [-10.33, -9.21, 7.31], [-1.72, -0.87, 8.7], [-12.05, -8.3, 9.19], [-3.44, -2.6, 9.93], [-10.33, -0.01, 10.73], [-10.33, -7.18, 10.98], [-1.72, -1.93, 11.89], [-12.05, -8.57, 12.49], [-1.72, -4.4, 12.71], [-3.44, -0.52, 13.43], [-3.44, -6.22, 13.53], [-3.44, -3.02, 14.24], [-12.06, -7.74, 14.92], [-12.06, -4.95, 15.5], [-1.72, -2.16, 16.07], [-3.44, -6.89, 16.75], [-3.44, -3.67, 17.47], [-10.33, -9.38, 17.57], [-12.06, -5.49, 18.26], [-1.74, -1.27, 18.54], [-12.07, -7.99, 19.06], [-3.41, -2.79, 20.02], [-13.75, -9.82, 20.31], [-10.38, -6.89, 20.89], [-1.57, -1.88, 21.78], [-12.11, -7.97, 22.45], [-3.58, -0.53, 23.08], [-3.41, -8.35, 35.89], [-8.25, -5.07, 35.3], [-6.18, -5.87, 35.37], [-4.23, -5.03, 34.65], [-5.03, -7.56, 34.46], [-6.42, -4.03, 33.73], [-2.98, -6.72, 33.91], [-7.8, -5.8, 33.19], [-5.21, -5.84, 32.83], [-6.55, -7.55, 32.2], [-4.48, -8.29, 32.24], [-12.8, -7.54, 31.55], [-6.76, -5.08, 31.29], [-4.69, -6.51, 30.66], [-4.68, -4.27, 30.64], [-6.08, -8.29, 30.07], [-3.5, -8.29, 29.68], [-8.27, -5.06, 29.07], [-6.19, -5.82, 29.08], [-4.19, -5.05, 28.42], [-5.04, -7.55, 28.21], [-6.42, -4.05, 27.52], [-2.97, -6.74, 27.49], [-7.81, -5.81, 26.87], [-5.21, -5.78, 26.5], [-6.49, -7.53, 26.08], [-4.45, -8.29, 25.84], [-12.78, -7.53, 25.32], [-6.82, -5.23, 24.86], [-4.59, -6.45, 24.41], [-4.66, -4.25, 23.92], [-6.54, -7.31, 23.87], [-10.29, -5.88, 35.89], [-4.8, -2.59, 35.3], [-2.74, -3.39, 35.37], [-11.12, -2.55, 34.65], [-11.92, -5.09, 34.46], [-2.97, -1.55, 33.73], [-9.87, -4.24, 33.91], [-4.36, -3.33, 33.19], [-1.77, -3.36, 32.83], [-3.11, -5.08, 32.2], [-11.37, -5.81, 32.24], [-9.36, -5.07, 31.55], [-3.32, -2.6, 31.29], [-11.58, -4.04, 30.66], [-1.24, -1.79, 30.64], [-2.63, -5.81, 30.07], [-10.38, -5.82, 29.68], [-4.83, -2.6, 29.07], [-2.75, -3.34, 29.09], [-11.08, -2.58, 28.41], [-11.94, -5.08, 28.18], [-2.99, -1.57, 27.53], [-9.86, -4.26, 27.5], [-4.37, -3.34, 26.86], [-1.81, -3.34, 26.53], [-3.11, -5.07, 25.95], [-11.35, -5.82, 25.88], [-9.39, -5.0, 25.3], [-3.38, -2.65, 24.97], [-11.61, -4.02, 24.45], [-1.29, -1.82, 24.47], [-2.49, -5.82, 23.75], [-6.85, -3.4, 35.89], [-1.36, -0.12, 35.3], [-9.63, -0.91, 35.37], [-7.68, -0.07, 34.65], [-8.47, -2.61, 34.46], [-13.31, -8.98, 33.73], [-6.42, -1.77, 33.91], [-0.91, -0.85, 33.19], [-8.66, -0.88, 32.83], [-10.0, -2.6, 32.2], [-7.92, -3.34, 32.24], [-5.91, -2.59, 31.55], [-10.21, -0.13, 31.29], [-8.13, -1.56, 30.66], [-11.57, -9.22, 30.64], [-9.52, -3.33, 30.07], [-6.94, -3.34, 29.68], [-1.39, -0.12, 29.08], [-9.63, -0.87, 29.09], [-7.63, -0.11, 28.44], [-8.49, -2.61, 28.18], [-13.3, -8.99, 27.53], [-6.39, -1.82, 27.48], [-0.93, -0.84, 26.93], [-8.64, -0.9, 26.57], [-9.99, -2.6, 25.94], [-7.89, -3.4, 25.89], [-5.89, -2.68, 25.22], [-10.18, -0.14, 25.13], [-8.09, -1.6, 24.44], [-11.51, -9.22, 24.61], [-9.64, -3.44, 23.66], [-3.41, -0.93, 35.89], [-11.69, -7.55, 35.3], [-9.63, -8.34, 35.37], [-7.68, -7.5, 34.65], [-5.03, -0.13, 34.46], [-9.86, -6.5, 33.73], [-6.42, -9.19, 33.91], [-11.24, -8.28, 33.19], [-8.66, -8.31, 32.83], [-6.55, -0.13, 32.2], [-4.48, -0.86, 32.24], [-2.47, -0.11, 31.55], [-10.21, -7.55, 31.29], [-8.13, -8.99, 30.66], [-8.13, -6.75, 30.64], [-6.08, -0.86, 30.07], [-3.5, -0.86, 29.68], [-11.72, -7.54, 29.08], [-9.63, -8.3, 29.09], [-7.63, -7.53, 28.45], [-5.04, -0.13, 28.19], [-9.86, -6.49, 27.53], [-6.4, -9.23, 27.5], [-11.23, -8.25, 26.95], [-8.65, -8.26, 26.58], [-6.54, -0.1, 26.07], [-4.51, -0.92, 25.89], [-2.47, -0.1, 25.33], [-10.17, -7.55, 25.04], [-8.02, -8.88, 24.57], [-8.68, -6.34, 23.79], [-7.05, -3.56, 23.37]], "relaxed_positions_A": [[-6.88, -9.21, 7.31], [-8.61, -0.87, 8.7], [-8.61, -8.3, 9.19], [-10.33, -2.6, 9.93], [-6.88, -0.01, 10.73], [-6.89, -7.18, 10.98], [-8.61, -1.93, 11.89], [-8.61, -8.57, 12.49], [-8.61, -4.4, 12.71], [-10.33, -0.52, 13.43], [-10.33, -6.22, 13.53], [-10.33, -3.02, 14.24], [-8.61, -7.74, 14.92], [-8.61, -4.95, 15.5], [-8.61, -2.16, 16.07], [-10.33, -6.89, 16.75], [-10.31, -3.66, 17.46], [-6.87, -9.35, 17.65], [-8.61, -5.53, 18.29], [-8.6, -1.33, 18.54], [-8.64, -8.01, 19.19], [-10.25, -2.87, 19.98], [-10.4, -9.8, 20.41], [-6.88, -7.21, 21.09], [-8.41, -2.27, 21.79], [-8.92, -8.42, 22.46], [-9.68, -0.42, 22.91], [-3.44, -9.21, 7.31], [-5.16, -0.87, 8.7], [-5.16, -8.3, 9.19], [-6.89, -2.6, 9.93], [-3.44, -0.01, 10.73], [-3.44, -7.18, 10.98], [-5.16, -1.93, 11.89], [-5.16, -8.57, 12.49], [-5.17, -4.4, 12.71], [-6.89, -0.52, 13.43], [-6.89, -6.22, 13.53], [-6.89, -3.02, 14.24], [-5.17, -7.74, 14.92], [-5.17, -4.95, 15.5], [-5.17, -2.16, 16.07], [-6.89, -6.89, 16.75], [-6.91, -3.68, 17.41], [-3.46, -9.37, 17.59], [-5.16, -5.5, 18.27], [-5.12, -1.29, 18.53], [-5.14, -8.01, 19.11], [-6.8, -2.75, 19.83], [-6.86, -9.89, 20.46], [-3.51, -6.86, 20.84], [-4.27, -2.59, 22.6], [-4.83, -8.65, 22.25], [-6.33, -1.01, 22.75], [-10.33, -9.21, 7.31], [-1.72, -0.87, 8.7], [-12.05, -8.3, 9.19], [-3.44, -2.6, 9.93], [-10.33, -0.01, 10.73], [-10.33, -7.18, 10.98], [-1.72, -1.93, 11.89], [-12.05, -8.57, 12.49], [-1.72, -4.4, 12.71], [-3.44, -0.52, 13.43], [-3.44, -6.22, 13.53], [-3.44, -3.02, 14.24], [-12.06, -7.74, 14.92], [-12.06, -4.95, 15.5], [-1.72, -2.16, 16.07], [-3.44, -6.89, 16.75], [-3.44, -3.64, 17.48], [-10.3, -9.37, 17.62], [-12.06, -5.48, 18.26], [-1.7, -1.32, 18.6], [-12.05, -7.98, 19.09], [-3.43, -2.76, 20.08], [-13.68, -9.83, 20.34], [-10.39, -6.92, 20.96], [-1.45, -1.74, 21.84], [-12.21, -7.93, 22.53], [-3.4, -0.3, 23.07], [-2.96, -8.41, 36.09], [-7.8, -5.12, 35.5], [-5.74, -5.92, 35.57], [-3.79, -5.08, 34.85], [-4.58, -7.61, 34.66], [-5.97, -4.08, 33.93], [-2.53, -6.77, 34.11], [-7.36, -5.86, 33.39], [-4.77, -5.89, 33.03], [-6.11, -7.61, 32.4], [-4.03, -8.34, 32.45], [-12.36, -7.59, 31.76], [-6.32, -5.13, 31.5], [-4.24, -6.56, 30.86], [-4.24, -4.32, 30.84], [-5.63, -8.34, 30.27], [-3.05, -8.34, 29.88], [-7.83, -5.12, 29.26], [-5.74, -5.87, 29.27], [-3.74, -5.11, 28.61], [-4.59, -7.61, 28.38], [-5.99, -4.09, 27.69], [-2.52, -6.81, 27.67], [-7.36, -5.86, 27.06], [-4.77, -5.84, 26.69], [-6.04, -7.6, 26.26], [-3.97, -8.35, 26.05], [-12.3, -7.6, 25.42], [-6.39, -5.32, 25.03], [-4.11, -6.57, 24.59], [-4.22, -4.38, 24.34], [-6.05, -7.35, 24.05], [-9.85, -5.93, 36.09], [-4.36, -2.65, 35.5], [-2.3, -3.44, 35.57], [-10.68, -2.6, 34.85], [-11.47, -5.14, 34.66], [-2.53, -1.6, 33.93], [-9.42, -4.29, 34.11], [-3.91, -3.38, 33.39], [-1.32, -3.41, 33.03], [-2.66, -5.13, 32.4], [-10.92, -5.87, 32.45], [-8.91, -5.12, 31.76], [-2.88, -2.65, 31.5], [-11.13, -4.09, 30.86], [-0.8, -1.84, 30.84], [-2.19, -5.86, 30.27], [-9.94, -5.87, 29.88], [-4.39, -2.65, 29.25], [-2.3, -3.4, 29.27], [-10.64, -2.63, 28.6], [-11.49, -5.14, 28.35], [-2.54, -1.63, 27.68], [-9.41, -4.31, 27.69], [-3.94, -3.39, 27.07], [-1.34, -3.4, 26.71], [-2.66, -5.14, 26.12], [-10.9, -5.89, 26.07], [-8.95, -5.07, 25.49], [-2.92, -2.7, 25.21], [-11.17, -4.06, 24.6], [-0.9, -1.85, 24.61], [-2.07, -5.79, 23.91], [-6.41, -3.45, 36.09], [-0.92, -0.17, 35.5], [-9.18, -0.97, 35.57], [-7.23, -0.13, 34.85], [-8.03, -2.66, 34.66], [-12.86, -9.03, 33.93], [-5.98, -1.82, 34.11], [-0.47, -0.9, 33.39], [-8.21, -0.94, 33.03], [-9.55, -2.65, 32.4], [-7.48, -3.39, 32.45], [-5.47, -2.64, 31.76], [-9.76, -0.18, 31.5], [-7.69, -1.61, 30.86], [-11.13, -9.27, 30.84], [-9.08, -3.39, 30.27], [-6.5, -3.39, 29.88], [-0.94, -0.18, 29.25], [-9.18, -0.92, 29.27], [-7.18, -0.16, 28.62], [-8.04, -2.66, 28.34], [-12.85, -9.05, 27.69], [-5.95, -1.85, 27.63], [-0.48, -0.9, 27.08], [-8.18, -0.93, 26.68], [-9.55, -2.64, 26.08], [-7.45, -3.44, 26.05], [-5.46, -2.72, 25.38], [-9.73, -0.19, 25.19], [-7.68, -1.66, 24.51], [-10.97, -9.22, 24.51], [-9.15, -3.52, 23.88], [-2.96, -0.98, 36.09], [-11.25, -7.6, 35.5], [-9.18, -8.39, 35.57], [-7.23, -7.55, 34.85], [-4.58, -0.19, 34.66], [-9.42, -6.55, 33.93], [-5.98, -9.25, 34.11], [-10.8, -8.33, 33.39], [-8.21, -8.36, 33.03], [-6.11, -0.18, 32.4], [-4.03, -0.91, 32.45], [-2.03, -0.17, 31.76], [-9.76, -7.61, 31.5], [-7.69, -9.04, 30.86], [-7.68, -6.8, 30.84], [-5.63, -0.91, 30.27], [-3.05, -0.92, 29.88], [-11.28, -7.6, 29.26], [-9.19, -8.35, 29.28], [-7.18, -7.59, 28.65], [-4.6, -0.2, 28.35], [-9.41, -6.55, 27.71], [-5.96, -9.29, 27.7], [-10.8, -8.34, 27.1], [-8.2, -8.34, 26.77], [-6.11, -0.15, 26.14], [-4.06, -0.93, 25.99], [-2.03, -0.1, 25.47], [-9.7, -7.63, 25.24], [-7.61, -8.8, 24.68], [-8.25, -6.45, 23.96], [-6.56, -3.66, 23.47]], "largest_force_eV_per_A": 0.027}, "notes_on_the_results": {"warnings": ["The joined cell has rearranged, moving an atom of Nb in Nb₅Se₄ by 1.4 Å and an atom of Si in CoSi by 2.9 Å, and another search could end elsewhere."]}, "run_times": ["structure search with the learned potential PET-MAD and D3 (209 atoms): 485 s on 16 vCPUs (Intel Xeon).", "r²SCAN+rVV10 relaxation of a slab in our DFT code, 4 runs (81 to 209 atoms): 106 to 2,894 s each on 16 vCPUs (AMD EPYC).", "r²SCAN+rVV10 single point of a slab in our DFT code (209 atoms): 427 s on 60 vCPUs (AMD EPYC).", "r²SCAN+rVV10 single point of a slab in our DFT code, 2 runs (81 to 128 atoms): 97 to 110 s each on 16 vCPUs (AMD EPYC)."]}